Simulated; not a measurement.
{"property": "adsorption energy", "adsorbate": "Ta(NMe2)5", "adsorbate_name": "pentakis(dimethylamido)tantalum", "adsorbate_formula": "C10H30N5Ta", "surface": "Ru(0001), with a full layer of H in fcc hollows", "series": ["Adsorption of compounds of Ta on Ru(0001), with a full layer of H in fcc hollows, changing the ligands", "Adsorption of Ta(NMe2)5 on Ru(0001), changing how the surface is ended"], "definition": "The energy of the slab with one adsorbate, less those of the relaxed clean slab and the free adsorbate, so that a negative one means binding. It has no zero-point, thermal or spin–orbit term.", "method": "Plane-wave PAW DFT in our DFT code, with a dipole correction and Gaussian smearing of 0.2 eV, extrapolated to none. r²SCAN+rVV10 relaxed the slabs at a cutoff of 570 eV with a shifted 2×2 mesh, and their energies are single points with a shifted 3×3 mesh. rev-vdW-DF2 and vdW-DF2 each relaxed the lowest structure and its references again, with no search of its own (so a looser form may be lower in it) and with the slab scaled to its own lattice, at 510 eV (570 for vdW-DF2). VASP 6.6.1 repeated the main single points at 600 eV, from two starts of the spins and with a free moment. Its slabs had real-space projectors, and each of their starts began with a rough run in RPBE. The free adsorbate is in a box, at Γ with 0.01 eV of smearing, relaxed from a conformer that the learned potential OrbMol chose. Our DFT code's cutoffs are the middle of a smooth edge, and its single points have its search for lower electronic states. The slab's runs have no spin.", "slab": "The slab was cut from the bulk crystal, with 4 atomic layers. The lowest 2 are held at the bulk's places. Its cell has 64 Ru and 16 H, and one adsorbate on one side, which is 0.99 per nm².", "search": "The learned potential PET-MAD with D3 and another learned potential proposed poses from 240 starts and 48 further moves. DFT took a few steps in 10 trials, and went on to relax 5. The search was for the whole molecule, and didn't look for its reactions, whose products may lie much lower. Starts were put in contact, so a barrier may lie between the gas and a structure here.", "known_errors": "This sort of face wasn't checked against measurements. On others r²SCAN+rVV10 mostly bound small adsorbates too strongly, with mean errors of 23% for atoms, radicals and CO on bare metals, 31% for other molecules there and 41% on bare conducting compounds. Against the RPA on its own structures, on Cu, Ru, Mo and TiN, r²SCAN+rVV10 bound molecules more strongly by 0.42 eV on average (44%, in 38 cases), and atoms and radicals by 0.45 eV (12%, in 17). rev-vdW-DF2 did so by 21% and 13%. In 70 random cases, two searches that were at least as thorough as this one differed by over 0.05 eV in five (by up to 1.2 eV, or about 50%), and in a sixth only one of them found a minimum with the molecule whole. So a lower structure is missed in a few per cent or more. In 25 cases, 1.3 to 2 times the area moved the energy by 0.02 eV on average (1%), and 0.19 at most. On ten metallic faces two more held layers moved CO's and O's energies by 0.06 eV on average (2%), and by 0.13 at most.", "adsorption_energy_eV": {"r²SCAN+rVV10": -1.05, "rev-vdW-DF2": -0.89, "vdW-DF2": -0.85, "r²SCAN+rVV10 in VASP": -1.07}, "agreement": "The 3 functionals agree on the sign. They span 0.20 eV, or 19% of r²SCAN+rVV10's value.", "lower_product_from_another_start": {"about": "So in r²SCAN+rVV10 the whole adsorbate is at best metastable. The barrier to this wasn't calculated and may be high, and other products may lie lower.", "binding": "It has become C10H31N5Ta (with H from the slab, with no bond to the surface). Within the slab 3 Ru–H bonds opened.", "energy_from_the_same_zero_eV": {"r²SCAN+rVV10": -1.33, "rev-vdW-DF2": -1.15, "vdW-DF2": -1.16}}, "log10_of_the_desorption_rate_per_s": {"about": "Only an estimate, which takes the binding energy for the barrier. Its prefactor of 1e16 per second is assumed, and could be off by two or three powers of ten. Each 0.1 eV of error in the energy is about another, and r²SCAN+rVV10 mostly binds too strongly, so the true rate is probably higher, and may lie outside the range. A reaction may come first.", "150 °C": {"r²SCAN+rVV10": 3, "range_over_the_functionals": [3, 6]}, "300 °C": {"r²SCAN+rVV10": 7, "range_over_the_functionals": [7, 9]}}, "in_r²SCAN+rVV10": {"geometry": {"about": "A bond here is a distance within 0.4 Å of the sum of two covalent radii, or 0.3 Å with H.", "binding": "No atom of it is within bonding distance of the surface, and it has no ordinary hydrogen bond.", "pair_that_comes_nearest_to_a_bond_ang": {"adsorbate H to surface Ru": 2.88}, "height_of_its_lowest_C_over_the_outermost_Ru_ang": 3.64, "its_most_changed_bonds_free_and_adsorbed_ang": {"Ta–N": [[2.027, 2.043], [2.026, 2.033], [2.042, 2.038], [1.985, 1.981]]}, "largest_move_in_the_slab_but_for_H_ang": {"Ru": 0.01}, "shortest_distance_to_its_periodic_images_ang": 3.48}, "parts_of_the_energy_eV": {"straining_the_slab": 0.01, "straining_the_adsorbate": 0.02, "between_its_periodic_images_without_the_slab": -0.08, "joining_the_two_in_those_shapes": -1.0}, "rVV10's_term_within_the_whole_eV": -0.86, "bader_charges_e": {"net_on_the_adsorbate's_atoms": 0.1}, "dipole_of_the_free_adsorbate_debye": 0.68, "work_function_clean_and_covered_eV": [5.08, 4.09], "d_band_centre_of_the_clean_site_from_the_fermi_level_eV": {"Ru": -1.82}, "structure": {"about": "In Å, from the slab's nearest atom, with z along the outward normal.", "cell_ang": [[10.788, 0.0, 0.0], [-5.394, 9.343, 0.0], [0.0, 0.0, 31.0]], "adsorbate": ["Ta 2.75 -2.28 4.35", "C 5.78 -2.38 4.55", "N 4.62 -2.90 3.85", "C 5.03 -3.71 2.73", "H 6.44 -1.81 3.89", "H 5.49 -1.72 5.37", "H 6.38 -3.20 4.97", "H 4.16 -4.10 2.19", "H 5.65 -4.56 3.05", "H 5.64 -3.13 2.01", "C 2.64 0.77 4.28", "N 3.38 -0.40 3.84", "C 4.39 0.00 2.88", "H 3.31 1.47 4.78", "H 1.84 0.49 4.97", "H 2.18 1.30 3.43", "H 4.91 -0.86 2.47", "H 5.13 0.68 3.34", "H 3.94 0.55 2.04", "C 1.15 -4.60 2.91", "N 2.13 -4.16 3.88", "C 2.86 -5.31 4.38", "H 0.65 -3.75 2.44", "H 0.38 -5.24 3.38", "H 1.62 -5.20 2.12", "H 2.17 -6.00 4.90", "H 3.64 -5.01 5.08", "H 3.33 -5.88 3.57", "C 3.31 -1.18 7.14", "N 2.73 -2.23 6.33", "C 2.13 -3.26 7.17", "H 3.76 -0.41 6.51", "H 4.10 -1.58 7.80", "H 2.56 -0.71 7.78", "H 1.33 -2.84 7.80", "H 1.70 -4.05 6.56", "H 2.88 -3.71 7.84", "C -0.29 -2.18 4.46", "N 0.89 -1.67 3.78", "C 0.52 -0.91 2.62", "H -0.02 -2.81 5.31", "H -0.90 -1.34 4.83", "H -0.93 -2.78 3.79", "H 0.00 -1.54 1.87", "H -0.18 -0.09 2.87", "H 1.40 -0.49 2.13"], "nearest_atoms_of_the_slab": ["H 0.00 0.00 0.00", "H 6.75 -2.35 0.02", "H 2.71 -4.70 0.01", "H -1.36 -2.37 0.02", "H 1.38 -2.37 0.02", "H 2.69 -0.04 0.01", "H 5.40 -4.71 0.01", "H 5.41 -0.03 0.01", "H 4.04 -2.35 0.02", "H 4.05 2.32 0.02", "H 0.00 -4.70 0.01", "H 1.35 -7.03 0.02", "Ru 0.00 -1.58 -1.02", "Ru 4.05 0.76 -1.02", "Ru 4.05 -3.92 -1.02", "Ru 6.75 -3.92 -1.02", "Ru 1.35 0.76 -1.02", "Ru 1.35 -3.91 -1.02", "Ru 5.40 -1.58 -1.02", "Ru 2.70 -6.25 -1.02", "H 1.35 2.31 0.03", "H 8.10 -4.70 0.02", "Ru 2.70 -1.58 -1.01", "H -2.69 -0.03 0.02", "H 4.05 -7.03 0.02", "Ru 0.00 -6.25 -1.02"]}}, "as_the_other_functionals_relaxed_it": {"rev-vdW-DF2": {"lattice_longer_by_percent": 0.5, "distance_from_its_H_to_Ru_ang": 2.92}, "vdW-DF2": {"lattice_longer_by_percent": 3.6, "distance_from_its_H_to_Ru_ang": 3.17}}, "orbital_levels_from_the_vacuum_eV": {"about": "An empty level within 1.2 eV of the vacuum is left out.", "r²SCAN+rVV10": {"free_adsorbate": {"highest_filled": -4.47}}}, "runs_below": "They are those on the slab with its adsorbate, and any that ran out of memory. The references' had like inputs, and are left out with their warnings. The first steps were stopped after six on purpose, which our DFT code can call a failure.", "run_times": ["run in our DFT code that needed more memory: 96 s on 8 vCPUs (AMD EPYC).", "relaxations with a learned potential, and not DFT (126 atoms): 51 s on one shared H100.", "search for poses with the learned potential PET-MAD-S 1.6.0 and D3 (126 atoms): 2,479 s on 16 vCPUs (AMD EPYC).", "r²SCAN+rVV10 first steps from several poses in our DFT code, 3 runs (126 atoms): 920 to 1,147 s each on 8 vCPUs (AMD EPYC, Intel Xeon).", "r²SCAN+rVV10 relaxation in our DFT code, 5 runs (126 atoms): 336 to 746 s each on 8 vCPUs (AMD EPYC, Intel Xeon).", "r²SCAN+rVV10 single point in our DFT code, 5 runs (126 atoms): 212 to 698 s each on 16 vCPUs (AMD EPYC, Intel Xeon).", "rev-vdW-DF2 relaxation in our DFT code, 2 runs (126 atoms): 492 to 2,056 s each on 8 vCPUs (AMD EPYC, Intel Xeon).", "rev-vdW-DF2 single point in our DFT code, 2 runs (126 atoms): 76 to 121 s each on 16 vCPUs (AMD EPYC, Intel Xeon).", "vdW-DF2 relaxation in our DFT code, 2 runs (126 atoms): 329 to 951 s each on 8 vCPUs (AMD EPYC, Intel Xeon).", "vdW-DF2 single point in our DFT code, 2 runs (126 atoms): 99 to 151 s each on 16 vCPUs (AMD EPYC, Intel Xeon)."]}